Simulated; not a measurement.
{"formula": "Ag2IF·H2O", "space_group": "P2_1", "property": "large polarons", "method": {"name": "r²SCAN+rVV10, by Fröhlich's model and Feynman's solution of it, from the band masses, the Born charges and the vibrations at Γ, with the response to a field in r²SCAN", "program": "dft", "known_error": "In our tests on six simple semiconductors and halides, the electrons' coupling lay within 20% of the value that follows from measurements in five (listed by Devreese, arXiv:cond-mat/0004497) and was half of it in CuCl (whose measured phonon we took from memory), and holes, edges of d or f bands and compounds of Pb, Bi or Po weren't tested."}, "notes": ["Spin–orbit coupling is left out. Where an edge is made of the levels of I, other than s levels, it can change that carrier's mass severalfold, and the other values change with the mass.", "Masses are in electron masses, at the polar phonons' energy from each band edge, and α is the Fröhlich coupling. The model leaves out short-range forces, which can trap a carrier whatever its α.", "The remaining notes are on the crystal's structure and ground state.", "r²SCAN+rVV10 puts Cu's and Ag's filled d levels too high, so such a compound's gap is typically 1 to 2 eV too narrow, and can close."], "caution": "Some of these results are doubtful; see the notes after them.", "structure": {"cell": {"a": 4.644, "b": 7.849, "c": 6.063, "beta": 97.61}, "sites": [["Ag", "2a", 0.0061, 0, 0.2868], ["Ag", "2a", 0.1017, 0.6342, 0.3007], ["O", "2a", 0.2345, 0.9861, 0.9726], ["H", "2a", 0.2818, 0.8639, 0.9545], ["H", "2a", 0.4196, 1.0525, 0.9953], ["I", "2a", 0.3369, 0.2991, 0.4769], ["F", "2a", 0.3086, 0.6642, -0.0289]], "relaxed_in": "r²SCAN+rVV10", "starting_structure": "a calculated one from the Materials Project"}, "values": {"electron_frohlich_coupling": 1.42, "electron_polaron_binding_meV": 35, "electron_polaron_mass_m_e": 0.35, "hole_frohlich_coupling": 2.78, "hole_polaron_binding_meV": 72, "hole_polaron_mass_m_e": 1.9, "mean_longitudinal_polar_phonon_meV": 24}, "ground_state": {"method": "r²SCAN+rVV10", "program": "dft", "energy_above_hull_meV_per_atom": 0, "magnetic_order": "none"}, "notes_on_the_results": {"notes": ["ε∞ is 4.56 and ε₀ is 8.67, and 1/ε∞ − 1/ε₀, as a mean over directions, is 0.103. The longitudinal polar modes that screen most lie between 10 and 49 meV. One mean stands for them only roughly.", "Electrons, at Γ: the conductivity mass is 0.26, and α uses ⟨√m⟩² = 0.27. Summed over the polar modes, α is 1.42, and with a mean phonon of 24 meV the length √(ħ/2mω) is 24.2 Å. The polaron is bound by 34.6 meV, and its mass is 0.35.", "Holes, at Γ: the conductivity mass is 0.76, and α uses ⟨√m⟩² = 1.1. Summed over the polar modes, α is 2.78, and with a mean phonon of 25 meV the length √(ħ/2mω) is 11.8 Å. The polaron is bound by 71.5 meV, and its mass is 1.9. With the band's anisotropy, the coupling adds to the polaron's mass, to first order, as α = 4.32 would in a round band. By direction and band, the masses run from about 0.28 to 5.7 or more, so one mass stands for them only roughly.", "Each band within 0.12 eV of an edge is calculated out to 0.4 Å⁻¹ from it, and interpolated smoothly between the calculated directions. The conductivity mass is from the carriers' mean squared speed in those bands, by Boltzmann's weights. Their kT is set to two fifths of the phonons' energy, so that a parabolic band's current would be carried at that energy.", "For the coupling and the range of masses, a band is taken as a parabola in each direction, which understates α and the polaron's mass where it flattens further out. Where it doesn't reach the phonons' energy, the parabola is fitted where it comes nearest to that, and is rough. In the coupling, a split-off band counts by its Boltzmann factor at 300 K, or is left out if it's over 0.04 eV away and flat in some direction. A polaron's mass is the conductivity mass times the factor that Feynman's whole solution gives for the ellipsoid that best fits its band.", "With so narrow a calculated gap, ε∞ and a light band's mass can be far off, and the polarons' values with them.", "The remaining notes are on the crystal's structure and ground state.", "The crystal's relaxation moved far from the starting structure.", "The crystal's strongest bonds, judged by their lengths, formed layers before its relaxation, and now form a three-dimensional network."]}, "run_times": {"this_property": ["r²SCAN+rVV10 finite-difference Γ-point phonons with their ground state (14 atoms, 120 k-points): 4.0 min on 16 vCPUs (AMD EPYC).", "r²SCAN DFPT permittivity and Born charges with their ground state (14 atoms, 120 k-points, further k-points of its own for the field's response): 2.1 min on 16 vCPUs (AMD EPYC).", "r²SCAN+rVV10 single point with band energies (14 atoms, 40 k-points, bands at 105 k-points): 15 s on 16 vCPUs (AMD EPYC).", "Together these used 1.7 vCPU-hours."]}}